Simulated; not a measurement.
{"material": "amorphous SiO₂/largely crystalline HfO₂ with an oxide layer of 50% In and 50% Sn", "family": "dipole layers between amorphous silica and largely crystalline hafnia", "design": {"dopant": "Sn", "codopant": "In", "share": 50}, "added_cations_1e14_per_cm2": {"In": 3.63, "Sn": 3.63}, "method": "Learned potentials made this structure. NEP89 quenched the two films, and PET-MAD relaxed them, and then, with every mass set to 25 u, melted the middle of the stack at 5000 K, held it at 3200 K for 4.5 ps, cooled it to 1400 K in 9 ps and then to 100 K, and relaxed it. r²SCAN at 500 eV (PAW, Γ point, dipole correction) then relaxed it for up to 12 steps, towards 0.12 eV/Å. Atoms tagged 0 stayed where the potentials put them, and those tagged 2 moved as one body. The undoped stacks' and crystalline oxides' values were calculated beforehand in the DFT code, with the same PAW files. A threshold shift is the vacuum step of a blank, which is the same stack with a layer of HfO₂, less this stack's.", "check_against_measurements": "This method missed its check: for six elements, differences between mean shifts were 0.32 V off, where 0.25 was allowed and predicting no change gives 0.44. That supports a large change's direction, and not its size. The other quantities are unchecked. No measured shift was compared for In. No measured shift was compared for Sn.", "limits": "There is no silicon channel, gate metal or fixed charge, and the layer was put at the interface by hand. The potentials have no explicit long-range electrostatics. PET-MAD's energies favour large dipoles more than r²SCAN's do, so it probably exaggerates differences between layers. The slab's free faces can set its gap. The melt's height is fixed by an assumed volume for each oxide, which the added thickness mostly repeats.", "note": "This is one small glass. Its step scatters from glass to glass by 0.6 to 1.2 V, depending on the layer, so only the mean of many is a prediction. A state's shares are as the DFT code divides it among the atoms, and another division would give other shares.", "zero_of_the_shifts": "The blank only adds HfO₂ to HfO₂, which should shift nothing, yet its vacuum step lies 0.26 ± 0.05 V from that of the stack with no layer, for an unknown cause. So the zero of these shifts is unsure by about that much, and those from the blank were mostly more negative than the measured ones. This layer's mean shift is negative from the blank and positive from the stack with no layer, so the calculation doesn't show which way it moves a threshold.", "threshold_shift_of_all_cells_V": {"mean": -0.106, "standard_error": 0.069, "cells": 125, "mean_from_the_stack_with_no_layer": 0.149}, "r2SCAN": {"vacuum_step_hafnia_less_silica_eV": -1.069, "slab_gap_eV": 1.895, "highest_filled_state_shares": {"Si": 0.0, "O": 0.95, "Hf": 0.05, "Sn": 0.0, "In": 0.0}, "lowest_empty_state_shares": {"Si": 0.01, "O": 0.58, "Hf": 0.04, "Sn": 0.26, "In": 0.11}, "threshold_shift_V": -0.404, "largest_force_left_eV_per_angstrom": 1.668, "dopants": {"In": {"effective_coordination_number": 4.49, "oxygen_bond_angstrom": 2.11, "share_of_its_oxygens_on_Si": 0.22, "share_of_its_oxygens_on_Hf": 0.72}, "Sn": {"effective_coordination_number": 4.8, "oxygen_bond_angstrom": 2.032, "share_of_its_oxygens_on_Si": 0.3, "share_of_its_oxygens_on_Hf": 0.7}}, "Si_O_Si_bridges": 43, "oxygens_on_one_Si": 10, "O_O_bonds": 0}, "structure_from_the_learned_potentials": {"cell_angstrom": [10.5, 10.5, 29.0], "elements": "Si Si O O O O O Si O O Si O O O Si O O O Si O O Si Si O O O O Si O O O O Si O Si O Si O Si O O O O O Si O Si Si Si O O Si Si O O O O O O Si O O O O O Si O Si Si O Si O O O O Hf O Hf Hf Hf O O O O O O Hf Hf Hf O O O Hf Hf Hf O O O O O Hf O O O O Hf Hf O O Hf O Hf O O O Hf Hf O O O Hf Hf O O Hf O Hf Hf O Hf O Hf O O O O O O O O O O O O O O O Sn O Sn Sn In O O O O O In O In O O Sn O O In", "tags": "0001110101000000110010010001101100011110110111111000000001011011000101102221221221121121121221121121222211112222121212121211112221221111111122221111111111111111111111", "positions_angstrom": [[7.484, 8.54, 6.226], [7.099, 0.85, 6.215], [1.597, 6.34, 5.884], [6.519, 4.627, 17.702], [4.576, 3.718, 11.821], [8.102, 9.898, 11.426], [4.735, 9.194, 8.893], [1.663, 9.984, 11.26], [6.748, 2.186, 5.348], [2.231, 10.231, 12.737], [2.865, 2.581, 6.351], [6.34, 3.605, 7.459], [8.898, 7.745, 6.273], [1.711, 3.65, 5.914], [1.023, 4.974, 6.526], [5.766, 0.5, 7.114], [4.873, 6.278, 11.334], [7.573, 6.653, 12.202], [5.43, 6.338, 5.99], [4.28, 2.982, 5.711], [1.396, 0.856, 10.443], [6.027, 9.98, 8.365], [9.657, 0.68, 8.045], [10.002, 2.358, 11.541], [5.428, 6.012, 7.605], [2.886, 7.628, 7.841], [1.308, 4.886, 8.127], [4.84, 4.813, 10.641], [1.083, 6.592, 10.716], [9.919, 5.189, 6.334], [6.686, 0.388, 9.476], [9.743, 5.9, 13.175], [6.574, 5.019, 8.242], [10.076, 2.051, 8.839], [5.82, 3.424, 5.918], [1.516, 3.343, 10.124], [6.93, 0.46, 11.049], [6.689, 9.325, 13.762], [4.634, 6.874, 12.823], [6.456, 7.503, 5.56], [4.393, 8.447, 12.652], [9.324, 5.323, 10.544], [7.07, 8.876, 7.774], [3.331, 6.049, 13.362], [8.578, 2.448, 12.358], [6.257, 4.736, 9.807], [8.645, 5.45, 12.04], [5.277, 9.732, 13.098], [9.346, 9.308, 10.596], [3.097, 2.569, 7.951], [2.08, 8.963, 5.755], [1.762, 10.338, 6.585], [2.645, 7.499, 6.236], [8.332, 1.097, 7.235], [2.472, 10.2, 8.029], [7.482, 9.965, 5.414], [10.321, 6.966, 8.284], [2.538, 9.001, 10.277], [4.007, 6.961, 5.547], [10.184, 6.607, 9.92], [5.547, 0.096, 11.764], [2.395, 1.121, 5.83], [9.496, 10.052, 9.171], [3.654, 4.674, 9.526], [0.201, 0.15, 6.914], [9.241, 6.435, 7.163], [7.943, 5.784, 7.854], [0.441, 2.142, 10.252], [3.154, 8.936, 8.763], [9.122, 7.766, 10.324], [2.415, 3.863, 8.889], [5.884, 4.93, 5.262], [5.637, 4.173, 21.721], [5.64, 7.674, 21.715], [8.165, 0.68, 21.916], [0.611, 7.636, 19.522], [8.162, 7.678, 21.912], [4.381, 0.673, 23.299], [7.158, 0.845, 19.179], [9.63, 4.176, 23.311], [2.911, 7.67, 21.906], [7.012, 9.504, 20.025], [10.093, 9.25, 18.554], [0.39, 0.686, 21.717], [1.63, 4.196, 13.634], [1.581, 5.838, 20.004], [4.382, 4.171, 23.304], [5.498, 4.362, 19.553], [2.543, 0.197, 14.662], [5.671, 2.425, 23.678], [9.329, 6.895, 19.677], [0.386, 4.174, 21.728], [9.631, 7.677, 23.3], [8.422, 5.618, 18.573], [1.262, 4.095, 19.058], [3.231, 2.419, 23.733], [2.633, 8.894, 15.628], [9.088, 1.213, 19.121], [0.422, 9.428, 23.662], [4.605, 6.122, 19.468], [1.799, 9.424, 22.194], [0.389, 7.672, 21.717], [2.915, 0.677, 21.908], [3.232, 9.421, 23.72], [3.728, 3.535, 19.143], [0.341, 0.461, 19.562], [9.911, 5.712, 15.352], [6.801, 2.593, 20.094], [8.481, 5.932, 23.732], [9.634, 0.678, 23.302], [5.642, 0.684, 21.719], [1.795, 2.424, 22.207], [5.454, 1.436, 18.117], [5.67, 9.425, 23.666], [4.203, 6.465, 16.4], [7.047, 5.926, 22.204], [1.152, 3.1, 15.453], [8.162, 4.177, 21.924], [9.506, 6.602, 17.089], [3.232, 5.926, 23.73], [5.78, 7.709, 19.496], [7.049, 9.428, 22.203], [1.282, 5.114, 16.32], [8.922, 8.664, 15.106], [5.846, 5.512, 15.971], [8.152, 4.002, 12.537], [4.38, 7.671, 23.294], [1.794, 5.921, 22.206], [8.484, 9.427, 23.73], [3.34, 1.794, 18.242], [0.421, 5.928, 23.678], [7.047, 2.428, 22.209], [4.592, 9.062, 18.805], [7.008, 7.344, 17.88], [3.677, 0.749, 16.481], [0.169, 9.386, 11.511], [7.027, 5.781, 20.106], [7.776, 6.018, 15.226], [1.516, 9.334, 20.189], [9.879, 4.24, 18.661], [8.483, 2.426, 23.738], [5.67, 5.925, 23.671], [0.423, 2.423, 23.681], [2.911, 4.173, 21.922], [2.852, 2.236, 14.46], [9.806, 3.751, 15.341], [1.49, 2.313, 19.972], [2.316, 6.848, 16.011], [1.938, 2.943, 17.331], [5.73, 1.216, 15.967], [7.581, 7.591, 13.957], [1.289, 6.1, 12.687], [7.759, 0.077, 16.884], [7.416, 1.939, 11.348], [1.904, 0.407, 18.278], [5.685, 6.69, 14.044], [4.546, 0.123, 14.191], [9.105, 0.322, 15.162], [8.563, 1.571, 13.683], [3.002, 9.263, 17.667], [5.021, 4.043, 14.967], [0.638, 1.012, 15.276], [3.632, 3.863, 13.563], [0.933, 6.986, 14.587], [1.803, 7.553, 17.823], [8.58, 8.589, 17.305]]}, "structure_after_r2SCAN": {"cell_angstrom": [10.5, 10.5, 29.0], "elements": "Si Si O O O O O Si O O Si O O O Si O O O Si O O Si Si O O O O Si O O O O Si O Si O Si O Si O O O O O Si O Si Si Si O O Si Si O O O O O O Si O O O O O Si O Si Si O Si O O O O Hf O Hf Hf Hf O O O O O O Hf Hf Hf O O O Hf Hf Hf O O O O O Hf O O O O Hf Hf O O Hf O Hf O O O Hf Hf O O O Hf Hf O O Hf O Hf Hf O Hf O Hf O O O O O O O O O O O O O O O Sn O Sn Sn In O O O O O In O In O O Sn O O In", "tags": "0001110101000000110010010001101100011110110111111000000001011011000101102221221221121121121221121121222211112222121212121211112221221111111122221111111111111111111111", "positions_angstrom": [[7.484, 8.54, 6.226], [7.099, 0.85, 6.215], [1.597, 6.34, 5.884], [6.634, 4.473, 17.488], [4.622, 3.665, 11.716], [8.104, 9.864, 11.416], [4.735, 9.194, 8.893], [1.71, 10.018, 11.219], [6.748, 2.186, 5.348], [2.419, 10.232, 12.652], [2.865, 2.581, 6.351], [6.34, 3.605, 7.459], [8.898, 7.745, 6.273], [1.711, 3.65, 5.914], [1.023, 4.974, 6.526], [5.766, 0.5, 7.114], [4.809, 6.259, 11.313], [7.56, 6.594, 12.018], [5.43, 6.338, 5.99], [4.28, 2.982, 5.711], [1.463, 0.886, 10.404], [6.027, 9.98, 8.365], [9.657, 0.68, 8.045], [10.067, 2.362, 11.529], [5.428, 6.012, 7.605], [2.886, 7.628, 7.841], [1.308, 4.886, 8.127], [4.848, 4.805, 10.582], [1.186, 6.537, 10.609], [9.919, 5.189, 6.334], [6.64, 0.36, 9.513], [9.771, 5.934, 12.986], [6.574, 5.019, 8.242], [10.076, 2.051, 8.839], [5.82, 3.424, 5.918], [1.547, 3.367, 10.115], [6.965, 0.476, 11.055], [6.89, 9.24, 13.737], [4.675, 6.854, 12.803], [6.456, 7.503, 5.56], [4.535, 8.452, 12.645], [9.374, 5.288, 10.412], [7.07, 8.876, 7.774], [3.382, 6.067, 13.423], [8.617, 2.464, 12.261], [6.29, 4.759, 9.812], [8.666, 5.417, 11.877], [5.453, 9.682, 13.148], [9.399, 9.327, 10.612], [3.097, 2.569, 7.951], [2.08, 8.963, 5.755], [1.762, 10.338, 6.585], [2.645, 7.499, 6.236], [8.332, 1.097, 7.235], [2.472, 10.2, 8.029], [7.482, 9.965, 5.414], [10.321, 6.966, 8.284], [2.522, 8.974, 10.27], [4.007, 6.961, 5.547], [10.259, 6.588, 9.879], [5.638, 0.218, 11.934], [2.395, 1.121, 5.83], [9.507, 10.049, 9.18], [3.679, 4.696, 9.465], [0.201, 0.15, 6.914], [9.241, 6.435, 7.163], [7.943, 5.784, 7.854], [0.486, 2.16, 10.218], [3.154, 8.936, 8.763], [9.276, 7.764, 10.414], [2.43, 3.871, 8.866], [5.884, 4.93, 5.262], [5.828, 4.08, 21.382], [5.831, 7.581, 21.376], [8.356, 0.587, 21.576], [0.668, 7.44, 19.26], [8.353, 7.585, 21.573], [4.572, 0.58, 22.96], [7.205, 0.777, 19.038], [9.822, 4.083, 22.971], [3.102, 7.577, 21.566], [7.068, 9.352, 19.668], [10.062, 9.059, 18.421], [0.581, 0.593, 21.378], [1.736, 4.058, 13.351], [1.735, 5.738, 19.703], [4.573, 4.078, 22.965], [5.558, 4.315, 19.292], [2.507, 0.118, 14.577], [5.862, 2.332, 23.339], [9.456, 6.584, 19.47], [0.577, 4.081, 21.388], [9.822, 7.584, 22.96], [8.504, 5.399, 18.29], [1.213, 3.969, 18.995], [3.422, 2.326, 23.394], [2.734, 8.808, 15.475], [9.115, 1.072, 18.697], [0.613, 9.335, 23.322], [4.652, 6.092, 19.148], [1.99, 9.331, 21.855], [0.58, 7.579, 21.378], [3.106, 0.584, 21.569], [3.423, 9.328, 23.38], [3.849, 3.421, 18.883], [0.311, 0.316, 19.279], [10.024, 5.641, 15.107], [6.945, 2.572, 19.766], [8.672, 5.839, 23.393], [9.825, 0.584, 22.963], [5.832, 0.591, 21.38], [1.986, 2.331, 21.868], [5.486, 1.172, 17.946], [5.861, 9.332, 23.327], [4.302, 6.301, 16.218], [7.238, 5.833, 21.865], [1.196, 3.05, 15.25], [8.353, 4.084, 21.585], [9.646, 6.415, 16.902], [3.423, 5.833, 23.391], [5.893, 7.578, 19.145], [7.24, 9.335, 21.863], [1.444, 5.013, 15.9], [9.077, 8.56, 14.956], [5.946, 5.39, 15.781], [8.184, 4.004, 12.461], [4.57, 7.578, 22.955], [1.985, 5.828, 21.867], [8.674, 9.334, 23.391], [3.198, 1.754, 18.1], [0.612, 5.835, 23.339], [7.238, 2.334, 21.87], [4.851, 8.966, 17.942], [7.086, 7.16, 17.515], [3.551, 0.614, 16.446], [0.192, 9.523, 11.57], [7.07, 5.788, 19.763], [7.9, 5.928, 15.05], [1.755, 9.205, 19.756], [9.896, 3.984, 18.448], [8.674, 2.333, 23.399], [5.861, 5.832, 23.332], [0.614, 2.33, 23.342], [3.102, 4.08, 21.582], [2.929, 2.128, 14.366], [9.875, 3.682, 15.064], [1.694, 2.106, 19.676], [2.484, 6.758, 15.687], [1.89, 2.929, 17.19], [5.5, -0.134, 16.368], [7.7, 7.458, 13.784], [1.384, 5.998, 12.53], [7.574, -0.109, 16.566], [7.506, 1.955, 11.213], [1.671, 0.358, 17.849], [5.786, 6.657, 13.964], [4.782, -0.084, 14.441], [9.112, 0.157, 14.828], [8.535, 1.508, 13.536], [2.821, 9.118, 17.634], [5.181, 3.92, 14.753], [0.634, 0.869, 15.035], [3.727, 3.746, 13.462], [0.992, 6.981, 14.372], [1.794, 7.365, 17.516], [8.704, 8.355, 17.068]]}, "run_times": ["melt and quench of 2 cells with the learned potential PET-MAD, 64 runs (166 atoms): 2,500 to 6,075 s each on 4 vCPUs (AMD EPYC, Intel Xeon).", "r²SCAN relaxation, 127 runs (166 atoms): 131 to 1,155 s each on 16 vCPUs (AMD EPYC, Intel Xeon).", "HSE06 single point, 4 runs (166 atoms): 437 to 1,219 s each on 16 vCPUs (AMD EPYC, Intel Xeon)."]}